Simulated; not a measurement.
{"formula": "Sr2RhPdH6", "space_group": "I4/mmm", "property": "electric field gradients and quadrupole couplings", "method": {"name": "r²SCAN", "program": "our DFT code", "known_error": "In our tests on 74 crystals, 83 quadrupole couplings of various elements lay typically 10% from the measured ones, and within 25% four times in five, though small ones can be far off."}, "notes": ["The gradients are for atoms at rest. Vzz is the tensor's principal value of largest size. A coupling is the size of eQVzz/h, for the isotope's tabulated quadrupole moment Q (Stone, IAEA, INDC(NDS)-0833, 2021). A site's number counts its element's sites in the structure's order.", "The gradient at Pd is what is left of large parts that cancel. In our repeats of gradients over 0.3 × 10²¹ V/m² that passed our other checks, our DFT code's and VASP's sizes differed by over a quarter at 3 of 36 sites of Pd and 12 of 55 of Pt.", "Our tests had no ²H."], "caution": "Some of these results are doubtful; see the notes after them.", "structure": {"cell": {"a": 5.342, "c": 7.763}, "sites": [["Sr", "4d", 0, 0.5, 0.25], ["Rh", "2a", 0, 0, 0], ["Pd", "2b", 0, 0, 0.5], ["H", "4e", 0, 0, 0.2261], ["H", "8h", 0.2364, 0.2364, 0]], "relaxed_in": "r²SCAN", "starting_structure": "a calculated one from the Alexandria database"}, "values": {"sites": {"Sr": {"Vzz_1e21_V_per_m2": -0.5, "asymmetry": 0.0, "isotope": "87Sr", "quadrupole_coupling_size_MHz": 3.7, "highest_NQR_line_MHz": 0.617}, "Rh": {"Vzz_1e21_V_per_m2": null}, "Pd": {"Vzz_1e21_V_per_m2": 2.59, "asymmetry": 0.0, "isotope": "105Pd", "quadrupole_coupling_size_MHz": 41.4, "highest_NQR_line_MHz": 12.4}, "H1": {"Vzz_1e21_V_per_m2": 0.46, "asymmetry": 0.0, "Vzz_axis": "along c (towards a neighbouring Rh)", "isotope": "2H", "quadrupole_coupling_size_MHz": 0.032, "highest_NQR_line_MHz": 0.024}, "H2": {"Vzz_1e21_V_per_m2": 0.47, "asymmetry": 0.03, "Vzz_axis": "at right angles to c (along its bonds to Pd and Rh)", "isotope": "2H", "quadrupole_coupling_size_MHz": 0.032, "highest_NQR_line_MHz": 0.024}}}, "ground_state": {"method": "r²SCAN", "program": "our DFT code", "energy_above_hull_meV_per_atom": 0, "magnetic_order": "none"}, "notes_on_the_results": {"notes": ["In 10²¹ V/m², Vzz comes out as −1.55 (asymmetry 0.00) at Rh. That isn't given as a value, since it changes much with the k-points.", "At Sr and Pd, a coarser mesh of k-points may change the gradient by up to a quarter, or by 0.04 × 10²¹ V/m² where it is small."]}, "run_times": {"this_property": ["Our DFT code, r²SCAN single point with electric field gradients (10 atoms, 15×15×15 k-mesh): 8 s on 16 vCPUs (Intel Xeon).", "Our DFT code, r²SCAN single point with electric field gradients (10 atoms, 12×12×12 k-mesh): 8 s on 4 vCPUs (AMD EPYC).", "Together these used 2.7 vCPU-minutes."]}}